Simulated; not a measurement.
{"formula": "AgCuIrO4", "space_group": "Imma", "property": "electric field gradients and quadrupole couplings", "method": {"name": "r²SCAN+U (U = 3 eV on Cu)", "program": "dft", "known_error": "These runs use the DFT code's usual PAW data, as the ground state did."}, "notes": ["The gradients are for atoms at rest. Vzz is the tensor's principal value of largest size. A coupling is the size of eQVzz/h, for the isotope's tabulated quadrupole moment Q (Stone, IAEA, INDC(NDS)-0833, 2021). A site's number counts its element's sites in the structure's order.", "Spin–orbit coupling is left out, which can move the gradients at and beside Ir. In our tests it moved some heavy elements' by next to nothing, and Bi's in Bi₂Se₃ by over half.", "The gradients are those of the magnetic state, whose order, uneven filling of the orbitals or slight distortion can give a site a gradient or an asymmetry that the structure's symmetry forbids. Where it makes a site's atoms differ, the largest is given. An NQR line leaves out the hyperfine field of that order, which would split it.", "The gradient at Ir depends on how its open d shell is filled, which spin–orbit coupling, left out here, can change. In our tests on four salts of Fe with nearly degenerate d orbitals, the splittings were mostly 1.6 to 3 times too large.", "The remaining notes are on the crystal's structure and ground state.", "The magnetic orders were compared without spin–orbit coupling, which is strong on Ir, and can change which is lowest.", "r²SCAN+U can choose the wrong magnetic order, or give one to a crystal that really has none."], "caution": "Some of these results are doubtful; see the notes after them.", "structure": {"cell": {"a": 5.659, "b": 6.187, "c": 9.848}, "sites": [["Ag", "4e", 0, 0.25, 0.6707], ["Cu", "4c", 0.25, 0.25, 0.25], ["Ir", "4a", 0, 0, 0], ["O", "8h", 0, 0.0452, 0.1977], ["O", "8i", 0.2187, 0.25, 0.9881]], "relaxed_in": "r²SCAN+U (U = 3 eV on Cu)", "starting_structure": "a calculated one from the Alexandria database"}, "values": {"sites": {"Ag": {"Vzz_1e21_V_per_m2": -4.0, "asymmetry": 0.95}, "Cu": {"Vzz_1e21_V_per_m2": -10.6, "asymmetry": 0.31, "isotope": "63Cu", "quadrupole_coupling_size_MHz": 56.2, "highest_NQR_line_MHz": 28.5}, "Ir": {"Vzz_1e21_V_per_m2": 16.0, "asymmetry": 0.7, "Vzz_axis": "at 17° to its shortest bond (to O)", "isotope": "191Ir", "quadrupole_coupling_size_MHz": 316, "highest_NQR_line_MHz": 170}, "O1": {"Vzz_1e21_V_per_m2": 4.0, "asymmetry": 0.26, "isotope": "17O", "quadrupole_coupling_size_MHz": 2.47, "highest_NQR_line_MHz": 0.733}, "O2": {"Vzz_1e21_V_per_m2": -5.66, "asymmetry": 0.94, "isotope": "17O", "quadrupole_coupling_size_MHz": 3.5, "highest_NQR_line_MHz": 0.935}}}, "ground_state": {"method": "r²SCAN+U", "program": "dft", "energy_above_hull_meV_per_atom": 48, "magnetic_order": "ferrimagnetic"}, "notes_on_the_results": {"notes": ["By Löwdin's projections in the DFT code, Ir's d orbitals hold 6.85 electrons, and dxy + dx²−y² − (dxz + dyz)/2 − dz² is +0.24, with z along the axis of Vzz. These counts move charge from anions to cations, so they compare only between sites with like neighbours, and to about 0.03 electron. A positive imbalance makes Vzz more positive, but uneven p orbitals, which aren't counted, often outweigh it.", "The gradient at Ir is less sure than the known error says.", "At Ag, Cu, O1 and O2, a coarser mesh of k-points may change the gradient by up to a quarter, or by 0.04 × 10²¹ V/m² where it is small.", "Where the asymmetry is near 1, Vzz's sign and axis say little.", "The remaining notes are on the crystal's structure and ground state.", "The electrons with a U may settle in several states, and this is the lowest that a search found in this cell.", "The crystal comes out as a metal with its U, which suits insulators: a U favours moments, and an order of charges or orbitals that would open a gap can be missed."]}, "run_times": {"this_property": ["r²SCAN+U single point with electric field gradients (14 atoms, 1,152 k-points, spin-polarised): 62 s on 16 vCPUs (Intel Xeon).", "r²SCAN+U single point with electric field gradients on a coarser k-mesh as a check (14 atoms, 576 k-points, spin-polarised): 2.2 min on 4 vCPUs (Intel Xeon).", "r²SCAN+U single point (14 atoms, 576 k-points, spin-polarised): 68 s on 16 vCPUs (AMD EPYC).", "Together these used 43 vCPU-minutes."]}}